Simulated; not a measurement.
{"formula": "TlHCO2", "space_group": "Pnna", "property": "band gap", "method": {"name": "HSE06, without phonons or spin–orbit coupling, but for the values that name the coupling", "program": "dft", "known_error": "In our tests on 56 compounds of Tl, Pb or Bi, HSE06 without spin–orbit coupling missed the measured gap by 0.5 eV on average, and was usually too wide."}, "notes": ["The change that spin–orbit coupling makes to the gap is from HSE06 made self-consistent with it.", "In our tests on 16 gaps under 4 eV, HSE06 with the coupling was 0.2 eV narrower than measured on average, and it can be 1 eV narrower in an ionic crystal."], "values": {"band_gap_eV": 4.41, "gap_type": "direct", "valence_top_at": "Γ", "conduction_bottom_at": "Γ", "least_direct_gap_eV": 4.41, "band_gap_with_spin_orbit_eV": 4.18, "least_direct_gap_with_spin_orbit_eV": 4.18}, "structure": {"cell": {"a": 6.759, "b": 7.926, "c": 5.814}, "sites": [["Tl", "4c", 0.25, 0, 0.2364], ["H", "4d", 0.6659, 0.25, 0.25], ["C", "4d", 0.8296, 0.25, 0.25], ["O", "8e", 0.0842, 0.6702, 0.592]], "relaxed_in": "r²SCAN", "starting_structure": "a calculated one from the Materials Project"}, "ground_state": {"method": "r²SCAN", "program": "dft", "energy_above_hull_meV_per_atom": 106, "band_gap_eV": 3.71, "band_gap_with_spin_orbit_eV": 3.45, "magnetic_order": "none"}, "notes_on_the_results": {"notes": ["The remaining notes are on the crystal's structure and ground state.", "The crystal's relaxation began in space group Pna2_1 with 20 atoms in the primitive cell, and ended within 0.03 Å of the higher symmetry of space group Pnna."]}, "run_times": {"this_property": ["HSE06 single point with band energies, 2 runs (20 atoms): 24 s (24 k-points, bands at 3 k-points) and 28 s (3×3×3 k-mesh, bands at 1 k-point) on 16 vCPUs (AMD EPYC).", "HSE06+SOC single point with band energies (20 atoms, 3×3×3 k-mesh, bands at 1 k-point): 93 s on 32 vCPUs (AMD EPYC).", "Together these used 63 vCPU-minutes."]}}